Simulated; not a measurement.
{"formula": "ScAl(BO3)2", "space_group": "R-3", "property": "surface energy and band edges", "of": {"face": "(2 -1 -1 6)", "termination": "O, with B at 1.02 Å, O at 1.44 Å, O at 1.55 Å, O at 1.67 Å, ScAl at 1.78 Å and O at 2.00 Å beneath it as cut"}, "method": {"name": "r²SCAN on a slab, with HSE06 for the band edges that are marked so", "program": "dft", "known_error": "In our tests on ten faces, ionisation energies were on average 0.4 eV off in HSE06 and 0.8 in r²SCAN, and up to 1.1 and 1.7 too low (MgO), and seven faces' affinities 0.3 and 0.4 eV off on average, and up to 0.9 and 1.2; the surface energy is untested."}, "notes": ["The band edges are the crystal's own, and leave out the face's states in the gap.", "The cut isn't flat, but goes round some atoms.", "The cut breaks 11.2 Sc–O (2.14 Å) and 7.5 Al–O (1.92 Å) bonds per nm², for the two new faces together.", "The slab is bare and stoichiometric. A learned potential (PET-OMat) chose its cut and starting positions, from which r²SCAN relaxed it, with its middle held. A reconstruction may have been missed.", "The remaining notes are on the crystal's structure and ground state.", "The gap in r²SCAN is typically 20 to 30% too narrow, by our tests."], "caution": "Some of these results are doubtful; see the notes after them.", "structure": {"cell": {"a": 4.603, "c": 14.594}, "sites": [["Sc", "3a", 0, 0, 0], ["Al", "3b", 0, 0, 0.5], ["B", "6c", 0, 0, 0.2425], ["O", "18f", 0.0226, 0.3097, 0.2443]], "relaxed_in": "r²SCAN", "starting_structure": "a calculated one, made by putting other elements into a structure from the Materials Project or the Crystallography Open Database and relaxing it with the learned potential PET-OMat", "slab": {"atoms": 100, "thickness_A": 16.7, "surface_cell": {"a": 7.2, "b": 7.97, "gamma": 111.6}}}, "values": {"surface_energy_J_per_m2": 1.26, "ionisation_energy_eV": 7.52, "electron_affinity_eV": 2.55, "ionisation_energy_hse06_eV": 8.33, "electron_affinity_hse06_eV": 1.89, "gap_at_face_eV": 4.25, "filled_surface_states_above_valence_top_eV": 0.73, "tensile_surface_stress_averaged_over_directions_N_per_m": 1.1, "outer_atoms_move_out_from_slab_middle_A": {"O": -1.65}}, "ground_state": {"method": "r²SCAN", "program": "dft", "energy_above_hull_meV_per_atom": 2, "magnetic_order": "none"}, "notes_on_the_results": {"notes": ["Relaxing moves O atoms by up to 2.0 Å, so the values are of a face that has rearranged, and may no longer end as it was cut."]}, "run_times": {"this_property": ["The learned potential PET-OMat, first guess at the structure, which DFT may not use (10 atoms): 15 s on 4 vCPUs (Intel Xeon).", "The learned potential PET-OMat, screening and relaxations of candidate slabs, 3 runs (at most 128 atoms): from 98 s (1 face) to 8.0 min (14 faces) on 16 vCPUs, summing to 11 min.", "r²SCAN relaxation in a fixed cell (40 atoms, 12 k-points, cell with vacuum, 5 steps): 27 s on 4 vCPUs (AMD EPYC 9R45).", "r²SCAN single point, 2 runs: 7 s (10 atoms, 135 k-points) and 19 s (40 atoms, 15 k-points, cell with vacuum) on 4 vCPUs.", "r²SCAN relaxation in a fixed cell, 5 runs (cell with vacuum): from 10 s (30 atoms, 12 k-points, 6 steps) to 36 s (100 atoms, 9 k-points, 6 steps) on 16 vCPUs (AMD EPYC), summing to 1.7 min.", "r²SCAN single point, 6 runs (cell with vacuum): from 9 s (30 atoms, 20 k-points) to 23 s (100 atoms, 9 k-points) on 16 vCPUs (AMD EPYC), summing to 87 s.", "r²SCAN single point, 4 runs: from 6 s (10 atoms, 140 k-points) to 19 s (40 atoms, 6 k-points, cell with vacuum) on 4 vCPUs (AMD EPYC), summing to 49 s.", "r²SCAN single point with band energies, 3 runs (cell with vacuum): from 22 s (60 atoms, 15 k-points, bands at 29 k-points) to 51 s (100 atoms, 9 k-points, bands at 20 k-points) on 16 vCPUs (AMD EPYC), summing to 97 s.", "r²SCAN single point with band energies, 2 runs (10 atoms, bands at 1 k-point): 4 s (81 k-points) and 6 s (4×4×4 k-mesh) on 4 vCPUs (AMD EPYC).", "HSE06 single point with band energies (10 atoms, 4×4×4 k-mesh, bands at 3 k-points): 10 s on 16 vCPUs (Intel Xeon).", "HSE06 single point, 3 runs (cell with vacuum): from 25 s (30 atoms, 9 k-points) to 58 s (70 atoms, 4 k-points) on 16 vCPUs (AMD EPYC), summing to 1.9 min.", "Together these used 5.0 vCPU-hours.", "These runs were for 3 cuts of its faces together."]}}